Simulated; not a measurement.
{"formula": "Li4CoPoO6", "space_group": "C2", "property": "relaxed structure and formation energy", "method": {"name": "r²SCAN+U (U = 2.3 eV on Co)", "program": "our DFT code", "known_error": "On oxides and halides with a U in our tests, it missed measured formation enthalpies by 0.03 eV per atom and volumes by 1% on average."}, "notes": ["DFT took every step of the relaxation. No distortion of lower symmetry was looked for, except any that an order of spins or orbitals brings, so the crystal may be unstable against one.", "The values with spin–orbit coupling rest on a further run, with no atom moved and the spins started along c. All the others leave it out. In our tests on six compounds, our DFT code and VASP differed by 0.01 eV per atom on average in the coupling's effect on the formation energy.", "The hull is built from a list of measured and predicted phases of these elements, in the same method. Most of those were relaxed by a learned potential and then loosely by DFT, which in a few left the potential's cell as it was.", "The energies of the metals with a U, and of O₂, F₂ and Cl₂, each have a shift that is fitted to measured formation enthalpies.", "The density takes Po's mass number as 209.", "A label such as Li1 counts that element's sites, in the structure's order.", "Our list of phases has no other structure of this formula, so none was compared.", "Nearly all the compounds of Po from which the hull is built are copies of like elements' compounds, so a missing competing phase is likelier than usual.", "Polonium has no stable isotope, so this crystal is radioactive.", "Its gap is called direct or indirect in the zone of the magnetic cell, which is twice as large as the crystal's primitive cell and folds its bands.", "In our tests on oxides, the gap in r²SCAN with a U missed measured ones by 0.5 eV on average, and was about as often too wide as too narrow.", "r²SCAN+U can choose the wrong magnetic order, or give one to a crystal that really has none."], "caution": "Some of these results are doubtful; see the notes after them.", "values": {"formation_energy_eV_per_atom": -1.679, "energy_above_hull_meV_per_atom": 41, "band_gap_eV": 1.26, "gap_is_direct": false, "least_direct_gap_eV": 1.34, "density_g_per_cm3": 5.54, "volume_Å3_per_atom": 9.79, "magnetic_order": "antiferromagnetic", "kind_of_order_is_decided_in_this_method": true, "net_moment_μB_per_formula_unit": 0.0, "formation_energy_with_spin_orbit_eV_per_atom": -1.619, "band_gap_with_spin_orbit_eV": 1.28, "dimensions_of_bonding": 3, "is_polar": true, "nearest_neighbours_Å": {"Po–O": 2.04, "Co–O": 2.1, "Li–O": 2.1}, "neighbours": {"Li1, Li2, Li3 and Li4": "6 O at 2.10 to 2.25 Å [LiO₆ octahedron, angles 84 to 95°]", "Co": "6 O (2 at 2.10, 2 at 2.11 and 2 at 2.12 Å) [CoO₆ octahedron, angles 84 to 93°]", "Po": "6 O (2 at 2.04 and 4 at 2.05 Å) [PoO₆ octahedron]", "O1, O2 and O3": "1 Po at 2.04 to 2.05 Å, 4 Li at 2.10 to 2.25 Å and 1 Co at 2.10 to 2.12 Å"}, "shortest_distances_of_other_pairs_Å": {"Li–Li": 2.93, "Li–Co": 2.97, "Li–Po": 3.01, "Co–Po": 3.04}, "lowest_mixture_of_other_formulas": [{"formula": "Li4PoO5", "space_group": "P-1", "share_of_atoms": 0.417, "formation_energy_eV_per_atom": -1.74, "structure_is_by_analogy": true}, {"formula": "LiCoO2", "space_group": "R-3m", "share_of_atoms": 0.333, "formation_energy_eV_per_atom": -1.699, "structure_is_from": "the Materials Project"}, {"formula": "Li2PoO3", "space_group": "Cmce", "share_of_atoms": 0.25, "formation_energy_eV_per_atom": -1.715, "structure_is_by_analogy": true}], "energy_above_that_mixture_meV_per_atom": 41}, "structure": {"cell": {"a": 5.264, "b": 9.125, "c": 5.201, "beta": 109.86}, "sites": [["Li", "2a", 0, 0, 0], ["Li", "2a", 0, 0.3277, 0], ["Li", "2a", 0, 0.6483, 0], ["Li", "2b", 0, 0.4902, 0.5], ["Co", "2b", 0, 0.1577, 0.5], ["Po", "2b", 0, 0.8249, 0.5], ["O", "4c", 0.2313, 0.9868, 0.7425], ["O", "4c", 0.2448, 0.6662, 0.7391], ["O", "4c", 0.2419, 0.8211, 0.2662]], "relaxed_in": "r²SCAN+U (U = 2.3 eV on Co)", "before_relaxation": {"source": "a guess, made by putting other elements into another crystal's structure, with its cell estimated from like compounds, by learned potentials and a fit to DFT's volumes", "space_group": "C2", "cell": {"a": 5.178, "b": 9.216, "c": 5.11, "beta": 107.32}, "sites": [["Li", "2a", 0, 0, 0], ["Li", "2a", 0, 0.3186, 0], ["Li", "2a", 0, 0.6456, 0], ["Li", "2b", 0, 0.4832, 0.5], ["Co", "2b", 0, 0.1489, 0.5], ["Po", "2b", 0, 0.8147, 0.5], ["O", "4c", 0.2221, 0.9771, 0.7316], ["O", "4c", 0.233, 0.6632, 0.7431], ["O", "4c", 0.2402, 0.8105, 0.2825]]}}, "notes_on_the_results": {"notes": ["Through their 6 O, Li1 to Li3 each share edges with 8 Li, 2 Co and 2 Po, and corners with 2 Li (Li–O–Li 174 to 176°), 2 Co and 2 Po. Through its 6 O, Li4 shares edges with 6 Li, 3 Co and 3 Po, and corners with 6 Li (Li–O–Li 174 to 176°). Through its 6 O, Co shares edges with 9 Li and 3 Po, and corners with 6 Li. Through its 6 O, Po shares edges with 9 Li and 3 Co, and corners with 6 Li.", "The formation energy is relative to bcc Li, Co's fitted energy, simple cubic Po and O₂'s fitted energy.", "The relaxed crystal is itself among the listed phases, one built by analogy with a form of Li₄CoTeO₆.", "Occupations of the d shells' natural orbitals, out of 1 for each spin, with U = 2.3 eV on Co: Co, majority 1.00 × 3, 0.99 × 2 and minority 0.98 × 2, 0.13 × 2, 0.04.", "The electrons with a U may settle in several states, and this is the lowest that a search found in this cell."]}, "run_times": {"relaxation_and_ground_state": ["Our DFT code, r²SCAN+U single point, 11 runs: from 12 s (12 atoms, 100 k-points, light settings) to 91 s (12 atoms, 80 k-points, spin-polarised) on 4 vCPUs, summing to 6.5 min.", "Our DFT code, r²SCAN+U single point, 11 runs: from 6 s (24 atoms, 48 k-points, spin-polarised, light settings) to 3.2 min (24 atoms, 144 k-points, spin-polarised) on 16 vCPUs, summing to 12 min.", "Our DFT code, r²SCAN+U search for the lowest filling of the orbitals, 3 runs (spin-polarised, light settings): from 15 s (24 atoms, 12 k-points) to 2.0 min (12 atoms, 3×3×3 k-mesh) on 4 vCPUs (Intel Xeon), summing to 2.9 min.", "Our DFT code, r²SCAN+U relaxation, 4 runs (12 atoms): from 29 s (336 k-points, 2 steps) to 3.9 min (180 k-points, spin-polarised, 14 steps) on 16 vCPUs, summing to 9.0 min.", "Our DFT code, r²SCAN+U single point with band energies, 3 runs (24 atoms, spin-polarised): from 28 s (30 k-points, bands at 10 k-points) to 1.9 min (144 k-points, bands at 96 k-points) on 16 vCPUs (Intel Xeon), summing to 2.8 min.", "Our DFT code, r²SCAN+U+SOC single point with band energies (24 atoms, 30 k-points, bands at 10 k-points): 61 s on 16 vCPUs (AMD EPYC).", "Together these used 7.2 vCPU-hours."]}}